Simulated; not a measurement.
{"material": "La₃In on O-terminated diamond(110)", "family": "contacts to diamond", "design": {"semiconductor": "diamond", "face": "(110)", "contact": "La3In", "termination": "O"}, "name": "La₃In on O-terminated diamond(110)", "semiconductor": "diamond", "semiconductor_face": "(110)", "contact": "La3In", "contact_structure": "relaxed from COD 1538828", "contact_space_group": "Pm-3m", "spin": "none, so any magnetic order is left out", "terminating_element": "O", "segregated_element": null, "method": "Periodic cells of alternating semiconductor and contact, each with two interfaces and its own orientation of the contact, which takes the strain. The learned potential PET-MAD chose each cell's endings and arrangement. Our DFT code then relaxed all but the semiconductor's middle in r²SCAN (PAW, 480 eV). A barrier joins r²SCAN's Fermi level to the bulk's HSE06 band edges through the electrostatic potential in that middle, with spin–orbit coupling in the valence edge. It and the interface energy are means of the cell's two interfaces. The interface energy is against the bulk semiconductor and the strained contact, whose strain energy is the learned potential's, at the chemical potentials given, which are in the middle of any range that is left free, and against the pure element for any added atoms. That with no reservoir has each cell at the potentials that favour it least, of those that the two crystals allow. A relaxation has settled once its forces are under 0.12 eV/Å and the next step promises under 0.03 eV, or once they are under 0.35 eV/Å and two steps have gained under 0.03 eV.", "check_against_measurements": {"summary": "This method failed its comparison with measurements on such contacts. Against published hole barriers of 38 contacts on bare or terminated diamond, it was 0.62 eV off (root mean square), and 0.31 eV too high on average. The difference between two contacts or terminations was 0.66 eV off, which ties with the 0.67 eV of predicting none. Compounds and interface energies are unchecked. That comparison came before terminated faces were made to keep their order, and a rerun of most of those cases was no better. The calculated gap is 5.30 eV, against a measured 5.47 (as quoted by Baumann and Nemanich, Journal of Applied Physics 83, 2072, 1998). So these values are this method's, and aren't known to be a real contact's.", "properties": {}}, "notes": ["with one cell, the barrier is that of the arrangement found, and another search could give a different one", "the interface energy includes the added atoms' binding, against their own gas or crystal, so it can be negative", "every interface is clean and at 0 K; the search lets the outer 3 to 4 Å of each crystal mix, which for a reactive metal can take up most or all of the contact, as that may be only 11 Å thick", "the search is short and can miss the lowest arrangement, and the barriers have no image lowering or band bending", "the k-mesh is shifted to leave out the zone's centre, so states at a band's very edge aren't sampled; a negative barrier means that the Fermi level lies in the band, and its size is rough", "VASP supplied the band edges' small steps from the k-mesh to the true extrema, and the spin–orbit shift", "each face has one terminating atom for each of its outer atoms, and the search favoured arrangements that keep that layer on it under the contact"], "caution": "Some of these results are doubtful; see the notes after them.", "electron_barrier_eV": 4.0, "hole_barrier_eV": 1.29, "hse06_band_gap_eV": 5.3, "interface_energy_J_per_m2": -3.56, "interface_energy_with_no_reservoir_J_per_m2": -3.5, "values_are": "means over the cells", "cells_without_a_result": 0, "barrier_standard_error_eV": 0.52, "barrier_standard_error_is": "from the 0.52 eV by which such a contact's cells usually scatter", "chemical_potentials_against_the_elements_eV": {"C": 0.0, "La": -0.26, "In": -0.79}, "cells": [{"contact_face": "(110)", "contact_strains_percent": [-0.8, -0.8], "area_angstrom2": 35.9, "formula": "C120In4La13O16", "electron_barrier_eV": 4.0, "hole_barrier_eV": 1.29, "interface_energy_J_per_m2": -3.56, "rough_electron_barriers_at_the_semiconductors_upper_and_lower_faces_from_the_field_in_its_middle_eV": [4.38, 3.63], "k_mesh": [6, 4, 1], "largest_force_eV_per_angstrom": 0.226, "relaxation_settled": false, "thickest_mixed_layer_angstrom": 0.0, "contact_atoms": 17, "contact_atoms_over_3.6_angstrom_from_the_semiconductors": 13, "structure_from_the_learned_potential": {"lattice_angstrom": [[5.035, 0.0, 0.0], [0.0, 7.121, 0.0], [1.587, 3.359, 38.686]], "species": ["In", "La", "La", "O", "O", "O", "O", "O", "O", "O", "O", "C", "C", "C", "C", "C", "C", "C", "C", "C", "C", "C", "C", "C", "C", "C", "C", "C", "C", "C", "C", "C", "C", "C", "C", "C", "C", "C", "C", "C", "C", "C", "C", "C", "C", "C", "C", "C", "C", "C", "C", "C", "C", "C", "C", "C", "C", "C", "C", "C", "C", "C", "C", "C", "C", "C", "C", "C", "C", "C", "C", "C", "C", "C", "C", "C", "C", "C", "C", "C", "C", "C", "C", "C", "C", "C", "C", "C", "C", "C", "C", "C", "C", "C", "C", "C", "C", "C", "C", "C", "C", "C", "C", "C", "C", "C", "C", "C", "C", "C", "C", "C", "C", "C", "C", "C", "C", "C", "C", "C", "C", "C", "C", "C", "C", "C", "C", "C", "C", "C", "C", "O", "O", "O", "O", "O", "O", "O", "O", "La", "La", "In", "La", "La", "La", "In", "La", "La", "La", "In", "La", "La", "La"], "cartesian_positions_angstrom": [[0.749, 5.091, -13.402], [3.154, 5.149, -10.972], [0.801, 1.716, -10.925], [2.469, 7.043, -9.813], [4.911, 3.423, -9.676], [2.473, 3.41, -9.68], [4.011, 1.408, -9.495], [0.322, 6.547, -9.386], [1.146, 5.325, -9.341], [3.652, 5.376, -9.002], [1.273, 1.748, -8.984], [2.559, 0.07, -8.302], [3.872, 0.855, -8.274], [4.976, 3.655, -8.286], [2.445, 3.647, -8.278], [1.174, 4.521, -8.148], [0.091, -0.002, -8.088], [3.715, 4.477, -8.06], [1.316, 0.888, -8.015], [3.791, 1.796, -6.993], [5.034, 2.67, -6.988], [2.505, 2.666, -6.986], [2.522, 6.222, -6.96], [1.247, 5.353, -6.91], [5.038, 6.216, -6.892], [1.271, 1.786, -6.841], [3.763, 5.335, -6.841], [3.774, 0.898, -5.702], [2.521, 3.56, -5.684], [5.029, 3.563, -5.686], [2.514, 0.013, -5.686], [1.259, 4.442, -5.674], [5.034, 0.011, -5.654], [3.771, 4.446, -5.629], [1.261, 0.902, -5.624], [2.512, 2.665, -4.417], [3.771, 1.782, -4.424], [-0.005, 2.668, -4.419], [2.522, 6.228, -4.418], [1.262, 5.338, -4.41], [5.033, 6.227, -4.402], [1.254, 1.779, -4.39], [3.775, 5.335, -4.388], [0.0, 0.0, -3.147], [3.777, 4.451, -3.147], [0.0, 3.561, -3.147], [3.777, 0.89, -3.147], [2.518, 0.0, -3.147], [1.259, 4.451, -3.147], [2.518, 3.561, -3.147], [1.259, 0.89, -3.147], [1.259, 1.78, -1.888], [0.0, 6.231, -1.888], [1.259, 5.341, -1.888], [0.0, 2.67, -1.888], [3.777, 1.78, -1.888], [2.518, 6.231, -1.888], [3.777, 5.341, -1.888], [2.518, 2.67, -1.888], [2.518, 3.561, -0.629], [1.259, 0.89, -0.629], [2.518, 0.0, -0.629], [1.259, 4.451, -0.629], [0.0, 3.561, -0.629], [3.777, 0.89, -0.629], [0.0, 0.0, -0.629], [3.777, 4.451, -0.629], [3.777, 5.341, 0.629], [2.518, 2.67, 0.629], [3.777, 1.78, 0.629], [2.518, 6.231, 0.629], [1.259, 5.341, 0.629], [0.0, 2.67, 0.629], [1.259, 1.78, 0.629], [0.0, 6.231, 0.629], [0.0, 0.0, 1.888], [3.777, 4.451, 1.888], [0.0, 3.561, 1.888], [3.777, 0.89, 1.888], [2.518, 0.0, 1.888], [1.259, 4.451, 1.888], [2.518, 3.561, 1.888], [1.259, 0.89, 1.888], [1.259, 1.78, 3.147], [0.0, 6.231, 3.147], [1.259, 5.341, 3.147], [0.0, 2.67, 3.147], [3.777, 1.78, 3.147], [2.518, 6.231, 3.147], [3.777, 5.341, 3.147], [2.518, 2.67, 3.147], [-0.006, 0.001, 4.4], [2.521, 3.56, 4.407], [2.515, 0.003, 4.408], [3.772, 0.891, 4.406], [1.261, 4.447, 4.405], [3.781, 4.447, 4.409], [0.003, 3.559, 4.413], [1.253, 0.888, 4.412], [-0.007, 6.235, 5.64], [2.513, 2.668, 5.66], [2.507, 6.23, 5.667], [1.248, 5.336, 5.659], [3.77, 5.34, 5.671], [3.77, 1.78, 5.674], [-0.005, 2.665, 5.677], [1.257, 1.78, 5.678], [-0.008, 0.002, 6.877], [2.513, 3.542, 6.907], [1.253, 4.436, 6.912], [2.518, 0.008, 6.926], [-0.008, 3.545, 6.942], [3.777, 0.895, 6.939], [3.765, 4.436, 6.942], [1.254, 0.892, 6.95], [5.016, 6.238, 8.073], [1.251, 5.357, 8.147], [2.498, 6.215, 8.158], [2.524, 2.664, 8.153], [3.771, 5.349, 8.205], [0.009, 2.666, 8.224], [3.759, 1.796, 8.246], [1.254, 1.796, 8.256], [4.976, 7.101, 9.274], [1.329, 4.468, 9.364], [2.548, 3.569, 9.349], [2.426, 7.05, 9.392], [0.068, 3.589, 9.476], [3.707, 0.783, 9.51], [3.823, 4.416, 9.536], [1.196, 0.798, 9.541], [4.908, 6.196, 10.193], [2.426, 2.786, 10.401], [2.418, 6.248, 10.601], [0.16, 2.914, 10.612], [1.587, 5.031, 10.666], [3.748, 0.973, 10.905], [1.138, 0.983, 10.948], [3.817, 4.638, 11.045], [5.068, 6.502, 12.191], [3.585, 2.816, 12.173], [2.446, 4.879, 14.939], [2.352, 1.079, 15.292], [4.938, 6.571, 16.584], [4.938, 3.156, 16.392], [2.399, 1.312, 18.534], [2.4, 4.859, 18.475], [4.9, 3.199, 20.33], [4.902, 6.57, 20.443], [2.381, 4.904, 22.168], [2.379, 1.39, 21.946], [4.885, 6.579, 24.155], [4.892, 3.268, 24.172]]}, "structure_relaxed_in_r2scan": {"lattice_angstrom": [[5.035, 0.0, 0.0], [0.0, 7.121, 0.0], [1.393, 3.595, 39.003]], "species": ["In", "La", "La", "O", "O", "O", "O", "O", "O", "O", "O", "C", "C", "C", "C", "C", "C", "C", "C", "C", "C", "C", "C", "C", "C", "C", "C", "C", "C", "C", "C", "C", "C", "C", "C", "C", "C", "C", "C", "C", "C", "C", "C", "C", "C", "C", "C", "C", "C", "C", "C", "C", "C", "C", "C", "C", "C", "C", "C", "C", "C", "C", "C", "C", "C", "C", "C", "C", "C", "C", "C", "C", "C", "C", "C", "C", "C", "C", "C", "C", "C", "C", "C", "C", "C", "C", "C", "C", "C", "C", "C", "C", "C", "C", "C", "C", "C", "C", "C", "C", "C", "C", "C", "C", "C", "C", "C", "C", "C", "C", "C", "C", "C", "C", "C", "C", "C", "C", "C", "C", "C", "C", "C", "C", "C", "C", "C", "C", "C", "C", "C", "O", "O", "O", "O", "O", "O", "O", "O", "La", "La", "In", "La", "La", "La", "In", "La", "La", "La", "In", "La", "La", "La"], "cartesian_positions_angstrom": [[0.812, 4.794, -13.4], [3.271, 4.934, -10.938], [0.211, 1.704, -11.131], [3.579, 8.408, -13.136], [4.888, 3.465, -9.677], [2.485, 3.407, -9.62], [3.796, 1.122, -9.582], [0.111, 6.264, -9.404], [1.206, 5.4, -9.355], [3.179, 5.803, -8.841], [1.4, 1.248, -9.451], [2.685, -0.175, -8.036], [3.851, 0.762, -8.263], [4.915, 3.796, -8.349], [2.426, 3.709, -8.27], [1.166, 4.569, -8.156], [0.079, -0.09, -8.141], [3.61, 4.637, -8.033], [1.365, 0.697, -8.248], [3.785, 1.795, -7.054], [5.012, 2.682, -7.066], [2.5, 2.665, -7.053], [2.53, 6.229, -6.767], [1.247, 5.36, -6.862], [5.04, 6.214, -6.862], [1.279, 1.763, -7.027], [3.76, 5.348, -6.765], [3.776, 0.919, -5.695], [2.512, 3.539, -5.698], [5.036, 3.542, -5.7], [2.512, 0.034, -5.618], [1.255, 4.428, -5.666], [5.034, 0.029, -5.661], [3.778, 4.42, -5.622], [1.254, 0.918, -5.682], [2.513, 2.666, -4.424], [3.776, 1.788, -4.422], [0.001, 2.665, -4.424], [2.515, 6.238, -4.384], [1.257, 5.335, -4.402], [5.035, 6.235, -4.402], [1.255, 1.786, -4.416], [3.776, 5.333, -4.384], [0.0, 0.0, -3.147], [3.777, 4.451, -3.147], [0.0, 3.561, -3.147], [3.777, 0.89, -3.147], [2.518, 0.0, -3.147], [1.259, 4.451, -3.147], [2.518, 3.561, -3.147], [1.259, 0.89, -3.147], [1.259, 1.78, -1.888], [0.0, 6.231, -1.888], [1.259, 5.341, -1.888], [0.0, 2.67, -1.888], [3.777, 1.78, -1.888], [2.518, 6.231, -1.888], [3.777, 5.341, -1.888], [2.518, 2.67, -1.888], [2.518, 3.561, -0.629], [1.259, 0.89, -0.629], [2.518, 0.0, -0.629], [1.259, 4.451, -0.629], [0.0, 3.561, -0.629], [3.777, 0.89, -0.629], [0.0, 0.0, -0.629], [3.777, 4.451, -0.629], [3.777, 5.341, 0.629], [2.518, 2.67, 0.629], [3.777, 1.78, 0.629], [2.518, 6.231, 0.629], [1.259, 5.341, 0.629], [0.0, 2.67, 0.629], [1.259, 1.78, 0.629], [0.0, 6.231, 0.629], [0.0, 0.0, 1.888], [3.777, 4.451, 1.888], [0.0, 3.561, 1.888], [3.777, 0.89, 1.888], [2.518, 0.0, 1.888], [1.259, 4.451, 1.888], [2.518, 3.561, 1.888], [1.259, 0.89, 1.888], [1.259, 1.78, 3.147], [0.0, 6.231, 3.147], [1.259, 5.341, 3.147], [0.0, 2.67, 3.147], [3.777, 1.78, 3.147], [2.518, 6.231, 3.147], [3.777, 5.341, 3.147], [2.518, 2.67, 3.147], [-0.001, -0.001, 4.397], [2.518, 3.559, 4.403], [2.518, -0.001, 4.408], [3.776, 0.889, 4.408], [1.26, 4.449, 4.403], [3.776, 4.448, 4.408], [0.0, 3.559, 4.409], [1.259, 0.889, 4.411], [-0.001, 6.235, 5.643], [2.519, 2.671, 5.658], [2.519, 6.232, 5.666], [1.258, 5.34, 5.658], [3.778, 5.34, 5.67], [3.775, 1.783, 5.674], [-0.0, 2.668, 5.67], [1.261, 1.784, 5.676], [-0.002, 0.007, 6.88], [2.52, 3.551, 6.908], [1.26, 4.44, 6.914], [2.52, 0.008, 6.925], [0.0, 3.551, 6.929], [3.778, 0.895, 6.944], [3.776, 4.438, 6.942], [1.259, 0.894, 6.948], [5.023, 6.239, 8.079], [1.261, 5.357, 8.147], [2.511, 6.216, 8.154], [2.53, 2.668, 8.158], [3.785, 5.348, 8.21], [0.013, 2.675, 8.205], [3.763, 1.797, 8.249], [1.26, 1.797, 8.252], [4.978, 7.111, 9.281], [1.337, 4.473, 9.372], [2.56, 3.555, 9.37], [2.436, 7.044, 9.398], [0.074, 3.584, 9.452], [3.714, 0.798, 9.512], [3.831, 4.408, 9.536], [1.208, 0.811, 9.535], [4.897, 6.212, 10.208], [2.412, 2.79, 10.43], [2.45, 6.231, 10.582], [0.124, 2.844, 10.548], [1.591, 5.051, 10.652], [3.763, 0.989, 10.913], [1.153, 0.976, 10.946], [3.847, 4.608, 11.059], [5.135, 6.479, 12.188], [3.619, 2.832, 12.196], [2.174, 4.886, 15.072], [2.16, 1.25, 15.293], [4.693, 6.642, 16.621], [4.692, 3.174, 16.622], [2.193, 1.279, 18.628], [2.193, 4.821, 18.58], [4.715, 3.076, 20.573], [4.735, 6.491, 20.533], [2.212, 4.838, 22.234], [2.227, 1.299, 22.056], [4.727, 6.552, 24.45], [4.765, 3.144, 24.513]]}}], "notes_on_the_results": {"notes": ["in cell 1 some or most of the terminating atoms have left the carbon, so the face is no longer as it's named", "the relaxation of cell 1 stopped before it had settled, so those values aren't a fully relaxed interface's", "the search could add or remove atoms at the chemical potentials given, as if from a reservoir, and the interface energy includes what that gained; had the two crystals been their only source, with pure elements left over, the same cells would give −3.50 J/m², or less if those elements reacted in turn"]}, "run_times": ["structure search with the learned potential PET-MAD (153 atoms): 1,315 s on 16 vCPUs (AMD EPYC).", "r²SCAN relaxation in our DFT code (153 atoms): 687 s on 16 vCPUs (AMD EPYC).", "r²SCAN single point in our DFT code (153 atoms): 256 s on 16 vCPUs (AMD EPYC)."]}